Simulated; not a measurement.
{"formula": "SrGa2O4", "space_group": "P2_1/c", "property": "point defect", "of": {"defect": "Si on Ga's site", "site": ["Ga", "4e", 0.2201, 0.5645, 0.3697]}, "method": {"name": "HSE06 supercell at one k-point, with the atoms held where r²SCAN left them after a search in PBEsol, and corrected for its size", "program": "VASP 6.6.1, with our DFT code for the band gap and the permittivities, and pydefect 0.10.1 for the correction", "known_error": "Twenty donors' levels were 0.13 eV from measured ones on average, but the eight deeper than 0.1 eV were 0.3 off and the worst 1.2."}, "notes": ["Only the nearest neighbours are listed, so longer bonds may be left out.", "The remaining notes are on the crystal's structure and ground state.", "The gap in r²SCAN is typically 20 to 30% too narrow, by our tests."], "caution": "Some of these results are doubtful; see the notes after them.", "structure": {"cell": {"a": 8.387, "b": 8.99, "c": 10.687, "beta": 93.98}, "sites": [["Sr", "4e", 0.0041, 0.2119, 0.3692], ["Sr", "4e", 0.4639, 0.7374, 0.151], ["Ga", "4e", 0.1777, 0.0559, 0.1402], ["Ga", "4e", 0.2201, 0.5645, 0.3697], ["Ga", "4e", 0.2945, 0.1078, 0.6206], ["Ga", "4e", 0.3043, 0.5948, 0.8901], ["O", "4e", 0.0212, 0.0114, 0.8203], ["O", "4e", 0.1524, 0.2439, 0.076], ["O", "4e", 0.2173, 0.5647, 0.0419], ["O", "4e", 0.2261, 0.7495, 0.2926], ["O", "4e", 0.2594, 0.5859, 0.5395], ["O", "4e", 0.2829, 0.0792, 0.2983], ["O", "4e", 0.3516, 0.0585, 0.7859], ["O", "4e", 0.4903, 0.161, 0.5669]], "relaxed_in": "r²SCAN", "starting_structure": "a calculated one from the Materials Project"}, "values": {"host_band_gap_eV": 4.93, "stable_charges": [1, 0], "further_charges_may_be_stable": true, "transition_levels": [{"charges": "+1/0", "above_valence_band_eV": 4.88, "below_conduction_band_eV": 0.05, "kind": "shallow donor"}]}, "ground_state": {"method": "r²SCAN", "program": "our DFT code", "energy_above_hull_meV_per_atom": 0, "magnetic_order": "none"}, "notes_on_the_results": {"notes": ["Charges from +1 to −1 were calculated, in a supercell of 112 atoms whose images lie 12.3 Å apart. There, at one mean-value k-point, away from Γ, VASP relaxed 13 defect structures with PBEsol, and then, with r²SCAN, the best at each charge that the defect held. A relaxation stops, often at its first step in the second functional, once it is predicted to gain under 4 meV more in the first or 8 meV in the second, and that gain is counted. One that runs out of steps may have up to 50 meV left. The size correction (after Kumagai and Oba) uses a static permittivity of 8.4 to 11.0 by axis. Of three sites it is on the one that is lowest at a charge of +1, by 0.04 and 0.09 eV in PBEsol. Its other charges were started only there, and on another site its levels may differ. Of the four sites that Ga has, only three were calculated.", "VASP then ran HSE06 on two of the defect's structures and on the perfect cell, with the atoms held. Those are the states that were stable in r²SCAN or might become so, and the hybrid hasn't tested any other charge. The valence-band top is the perfect cell's highest level, moved by r²SCAN's step from its k-point to the true top, and the gap of 4.9 eV is HSE06's by our DFT code.", "As the Fermi level rises through the gap, the defect's charge goes from +1 to 0. (+1/0) is shallow: no deeper state of its electron was found, and a hydrogen-like model with a calculated band mass of 0.38 free-electron masses binds it by roughly 0.053 eV. No negative state was found to be stable in the gap (but no starting structure put a second electron into the first one's distortion).", "Counting from the valence-band top, the study from r²SCAN's energies, in the same gap, has (+1/0) at 4.86 eV. That study's energy at a charge of 0 isn't plain r²SCAN's, whose self-interaction tends to spread a carrier. The trapped electron's energy is taken from its orbital, as calculated in the same structure without that carrier. Not all of that study's levels are settled.", "At a charge of +1, it has 4 O at 1.64 Å, where Ga had 4 O at 1.83 to 1.86 Å.", "At a charge of −1 the extra electrons spread widely from each of the search's usual starting structures that settled in PBEsol, whose conduction band lies too low. So four distorted starting structures were relaxed again at a k-point where that band lies 0.52 eV higher. The lowest structure that kept those electrons localised was relaxed in r²SCAN at the usual k-point, and kept them there too.", "A shallow level's depth isn't the hybrid's own, since the model takes its mass and permittivity from the study in r²SCAN. HSE06 often makes so wide a gap too narrow, by a few tenths of an eV or, in the widest, by over 2 eV, so levels may lie further from one edge or both than is given, and one just inside the true gap may be missed."]}, "run_times": {"this_property": ["Our DFT code, r²SCAN single point (56 atoms, 12 k-points): 14 s on 16 vCPUs (AMD EPYC).", "Our DFT code, HSE06 single point (56 atoms, 8 k-points): 3.0 min on 32 vCPUs (AMD EPYC).", "Our DFT code, r²SCAN single point with band energies (56 atoms, 30 k-points, bands at 4 k-points): 21 s on 16 vCPUs (AMD EPYC).", "Our DFT code, r²SCAN DFPT Γ-point phonons, permittivity and Born charges with their ground state (56 atoms, 12 k-points, further k-points of its own for the field's response): 7.0 min on 16 vCPUs (AMD EPYC).", "pydefect, finite-size charge corrections, 20 runs: 2 to 5 s each on 4 vCPUs, summing to 58 s.", "Its runs, timed or not, include those on the perfect crystal, and the semilocal search for the defect's structures."]}}